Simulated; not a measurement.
{"film": "amorphous In–Zn oxide (In:Zn = 1:2)", "defect": "two H in an oxygen vacancy", "method": "Plane-wave PAW DFT in VASP 6.6.1, with the potentials In_d, Ga_d_GW, Zn, O and H, at 450 eV, in a periodic amorphous cell of about 72 metal atoms, made self-consistent at the one k-point (¼, ¼, ¼). Each run begins with a rough one in PBEsol, which in a charged cell gives a BRMIX warning, as it starts from neutral atoms. Every run is a single point at a structure that r²SCAN relaxed in our DFT code, in a cell that a learned potential had quenched. A defect's structure is a minimum from a search about one site. It needn't be the lowest there, nor its charge the stable one. The cell has one defect for about 100 O, and a uniform background cancels any charge. Its O are matched to the perfect film's by the least movement, which also names any vacant site, and a distance from the defect is from the nearest of that site and its H. r²SCAN and LAK are meta-GGAs, and HSE06 is a screened hybrid. A shift is a core electron's binding energy, as XPS sees it, less its element's mean in the perfect cell. An initial-state shift has no hole, and is that of the depth of r²SCAN's 1s level, for the metals too. A shift with the hole comes from the cost in total energy of taking an electron from one atom's O 1s, In 3d, Ga 2p or Zn 2p shell and out of the cell, while the valence electrons relax, without spin, and the atoms and the other core electrons are held. That cost less the 1s level's depth is set against its mean over eight O, or two atoms of that metal, drawn at random from the perfect cell, and the difference is added to the initial-state shift. A defect's cell is aligned with the perfect one on the levels of the half of the atoms that lie furthest from the defect. The atoms described are any hydroxyl's O, the nearest metal to any H on metal and, where electrons are trapped, the nearby metal or pair of metals whose spheres gain most s electrons in r²SCAN. Beside an H, those must also match the metals that hold the electrons in our DFT code. If that leaves no O or no metal, the most changed one is added, which is that within 4 Å whose 1s level the defect moves most, up or down. In, Ga and Zn count as bonded to O within 2.65, 2.35 and 2.5 Å, and to H within 2.45, 2.2 and 2.25, and H to O within 1.3. Sites with no such form, which can be most of them, give no value. Two sites that lead to one form count once, and a quantity is over those that have it in all its methods.", "film's_making": "The film is modelled by 7 cubic, periodic and stoichiometric cells of 156 atoms, with no surface and no hydrogen of their own. A learned potential cooled each from a melt, at 10 K/ps from 1,900 to 700 K, at no pressure. 1 more of this film's cells was dropped for beginning to crystallise. r²SCAN relaxed the cells to zero pressure, though a cube keeps a shear stress of about 1 GPa, and aged them: it put a vacancy (neutral, and +2) or a proton at each O, or a hydride beside each metal atom, relaxed, undid that and relaxed again, and kept any form that was over 0.04 eV lower with no O–O or metal–metal bond. A wider search can still find lower ones. A sputtered or ALD film isn't made so, and its structure may differ.", "known_errors": "An initial-state shift can have the wrong sign beside a defect: in our first 450 or so defects, r²SCAN's hole added 0.4 to 1.0 eV at a hydroxyl, and took 0.3 to 1.0 eV from a metal with trapped electrons, 0.2 ± 0.1 from a hydride's metal and 0.1 ± 0.2 from an O beside a vacancy. Beside a charged defect that was alone, with no free carriers, the shifts would be roughly 0.2 eV higher for each positive charge and lower for each negative one, which can be 100% of them, and that isn't added. The few drawn atoms leave the zero of the shifts with a hole unsure by about 0.04 eV, or 8% of a shift of 0.5 eV. In five defects' cells, a cutoff of 600 eV or four k-points moved r²SCAN's shifts by at most 0.01 eV, or 2% of their mean size. Between gases, such shifts were within about 5% of those of PySCF with all electrons, though each metal had only two or three gases. No larger cell was tried, and no second code has repeated a film.", "lab_check": "Against hydroxyls' measured O 1s shifts in eight crystalline hydroxides and oxyhydroxides, r²SCAN's were 14% (0.16 eV) off on average, mostly too small, which passes our bar of 25%. LAK's and HSE06's were 12% off. In amorphous InGaZnO₄, ZnGa₂O₄ and ZnAl₂O₄, seven separations of O 1s from a metal's line, less the same in that metal's own oxide, were 92% (0.23 eV) off in r²SCAN, which misses that bar, though the sources themselves scatter by 0.1 to 0.3 eV. The shifts of metal–metal bonds in GaSe and InSe had the right sign and were 33% too small, but are too few for a test. No shift at a vacancy or a hydride was checked.", "summary_of": "XPS shifts", "density_g/cm³": 6.17, "cells": 7, "the O 1s shift of a hydroxyl's O at charge +2, with the hole, in eV": {"values": 7, "mean": {"r²SCAN": 1.45, "LAK": 1.61, "HSE06": 1.49}, "standard_deviation": {"r²SCAN": 0.39, "LAK": 0.39, "HSE06": 0.4}, "least": {"r²SCAN": 0.85, "LAK": 1.0, "HSE06": 0.87}, "most": {"r²SCAN": 1.95, "LAK": 2.12, "HSE06": 1.99}}, "the O 1s shift of the most changed O within 4 Å at charge 0, with the hole, in eV": {"values": 8, "how_many_of_those_are_of_a_form_that": {"lies over another that a wider search found at its site": 1, "leaves a lasting rearrangement of the film": 2}, "mean": {"r²SCAN": -0.14, "LAK": -0.13, "HSE06": -0.13}, "standard_deviation": {"r²SCAN": 0.44, "LAK": 0.45, "HSE06": 0.46}, "least": {"r²SCAN": -0.66, "LAK": -0.68, "HSE06": -0.67}, "most": {"r²SCAN": 0.61, "LAK": 0.64, "HSE06": 0.64}, "mean_by_the_atom's_neighbours,_or_for_a_hydroxyl's_H_by_its_O's": {"In2Zn (3 values)": {"r²SCAN": -0.16, "LAK": -0.15, "HSE06": -0.13}, "In2Zn2 (3 values)": {"r²SCAN": -0.05, "LAK": -0.04, "HSE06": -0.04}}}, "the Zn 2p shift of the nearest metal to an H on metal at charge +2, with the hole, in eV": {"values": 6, "mean": {"r²SCAN": 0.47, "LAK": 0.44, "HSE06": 0.48}, "standard_deviation": {"r²SCAN": 0.12, "LAK": 0.15, "HSE06": 0.13}, "least": {"r²SCAN": 0.36, "LAK": 0.32, "HSE06": 0.37}, "most": {"r²SCAN": 0.68, "LAK": 0.64, "HSE06": 0.7}}, "the Zn 2p shift of the nearest metal to an H on metal at charge 0, with the hole, in eV": {"values": 13, "how_many_of_those_are_of_a_form_that": {"lies over another that a wider search found at its site": 2, "leaves a lasting rearrangement of the film": 3}, "mean": {"r²SCAN": 0.16, "LAK": 0.12, "HSE06": 0.14}, "standard_deviation": {"r²SCAN": 0.23, "LAK": 0.23, "HSE06": 0.25}, "least": {"r²SCAN": -0.22, "LAK": -0.24, "HSE06": -0.29}, "most": {"r²SCAN": 0.72, "LAK": 0.74, "HSE06": 0.76}, "mean_by_the_atom's_neighbours,_or_for_a_hydroxyl's_H_by_its_O's": {"3 O and 1 H (9 values)": {"r²SCAN": 0.23, "LAK": 0.18, "HSE06": 0.21}, "4 O and 1 H (3 values)": {"r²SCAN": 0.1, "LAK": 0.08, "HSE06": 0.08}}}, "the change from the perfect film in the mean initial-state shift of the O other than a hydroxyl's within 4 Å of the defect at charge +2, in eV": {"values": 7, "mean": {"r²SCAN": 0.14}, "standard_deviation": {"r²SCAN": 0.03}, "least": {"r²SCAN": 0.09}, "most": {"r²SCAN": 0.18}}, "the change from the perfect film in the mean initial-state shift of the O within 4 Å of the defect at charge 0, in eV": {"values": 8, "how_many_of_those_are_of_a_form_that": {"lies over another that a wider search found at its site": 1, "leaves a lasting rearrangement of the film": 2}, "mean": {"r²SCAN": -0.02}, "standard_deviation": {"r²SCAN": 0.08}, "least": {"r²SCAN": -0.13}, "most": {"r²SCAN": 0.08}}, "the change from the perfect film in the number of the cell's O other than a hydroxyl's with an initial-state shift of over +0.8 eV at charge +2": {"values": 7, "mean": {"r²SCAN": 0.14}, "standard_deviation": {"r²SCAN": 0.9}, "least": {"r²SCAN": -1.0}, "most": {"r²SCAN": 2.0}}, "the change from the perfect film in the number of the cell's O with an initial-state shift of over +0.8 eV at charge 0": {"values": 8, "how_many_of_those_are_of_a_form_that": {"lies over another that a wider search found at its site": 1, "leaves a lasting rearrangement of the film": 2}, "mean": {"r²SCAN": 0.0}, "standard_deviation": {"r²SCAN": 0.53}, "least": {"r²SCAN": -1.0}, "most": {"r²SCAN": 1.0}}}